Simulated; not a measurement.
{"title": "Infrared bands before and after a step. SiHCl₃(g) → SiHCl₂* + Cl*, at two bonded surface atoms (bare Si and bare Si) on otherwise H-covered Si(110)", "sort": "dissociative adsorption", "process": "epitaxy on Si from the vapour, or its doping, pretreatment or contamination", "equation": "SiHCl₃(g) → SiHCl₂* + Cl*", "surface": "H-covered Si(110): unreconstructed. Each dangling bond bears H, except at the reacting site. The site is two bonded surface atoms (Si and Si), which are bare. What it costs to uncover a site isn't counted. In the equation, * marks a group on the surface.", "molecules": ["trichlorosilane"], "series": [{"series": "dissociative adsorption, as the reaction changes (crystal: Si; face: (110); cover of the other sites: H; at two bonded surface atoms (bare Si and bare Si))", "what_changes": "the reaction", "here": "SiHCl₃(g) → SiHCl₂* + Cl*"}, {"series": "dissociative adsorption, as the face changes (reaction: SiHCl₃(g) → SiHCl₂* + Cl*; crystal: Si; cover of the other sites: H)", "what_changes": "the face", "here": "(110), at two bonded surface atoms (bare Si and bare Si)"}, {"series": "dissociative adsorption, as the crystal changes (reaction: SiHCl₃(g) → SiHCl₂* + Cl*; face: (110); cover of the other sites: H; site: two bonded surface atoms)", "what_changes": "the crystal", "here": "Si, at two bonded surface atoms (bare Si and bare Si)"}, {"series": "dissociative adsorption, as the site changes (reaction: SiHCl₃(g) → SiHCl₂* + Cl*; crystal: Si; face: (110); cover of the other sites: H)", "what_changes": "the site", "here": "at two bonded surface atoms (bare Si and bare Si)"}, {"series": "dissociative adsorption, as the site's atoms change (reaction: SiHCl₃(g) → SiHCl₂* + Cl*; crystal: Si; face: (110); cover of the other sites: H; site: two bonded surface atoms)", "what_changes": "the site's atoms", "here": "at two bonded surface atoms (bare Si and bare Si)"}], "method": {"structures": "The slab has 5 atomic layers, and was built at the bulk's r²SCAN+rVV10 lattice constants. Its lowest layer is held, as is the underside's ending of H. The top's reconstruction and cover were chosen, and weren't tested against others. A learned potential (or in a few steps a rule) proposed the step's product, and r²SCAN+rVV10 in our DFT code relaxed it and the surface before the step. Lower forms may exist. The periodic cell is 11.53 by 10.87 Å at 90°, with about 10 Å of vacuum along z. For this record each method relaxed all but the 24 held atoms again, in that same cell, by our quasi-Newton optimiser on VASP's forces, to 0.015 eV/Å unless a doubt says otherwise.", "dft": "Plane-wave PAW DFT in VASP 6.6.1, with a cutoff of 520 eV, a 2×2 mesh of k-points shifted from Γ by 0.5 and 0.5 of a step, Gaussian smearing of 0.02 eV, a dipole correction, and no spin unless a note says so. A value is r²SCAN+rVV10's unless it names another method.", "vibrations": "Each method's force constants are from central differences of its forces, at ±0.03 Å, or ±0.015 Å for an H on C, N, O, F or another H. Only the atoms whose positions are listed move: the added and the reacting groups, some other groups whose bond to H the step stretches, shortens or turns, and some of the atoms that hold them. The others are held in place, and atoms that a translation of the slab relates share their constants.", "bands": "A band gathers nearby modes with one assignment, and gives their summed intensity and their mean wavenumber, weighted by the intensities of r²SCAN+rVV10's modes. Another method's modes, and those with every moving H replaced by D, are matched by overlap, and left out where that is poor. Modes under 300 cm⁻¹ aren't given, nor the slab's own, nor most that are dark because like groups move out of phase. A band's coupling is the kinetic energy that the held neighbours would have as free masses, as a share of its own. It's stated from 4%, where the band is less sure, and the band is left out from 8%, or from 30% for a ligand's own motion. Some that are given still lie among the slab's own phonons, and would mix with them.", "assignments": "Our code makes the assignments, by each bond's share of the potential energy and the bends' kinetic energies. Shares are rough for bends, and for bonds in a ring or a bridge, so a name with a share under half is unsure too. “On” lists a group's bonded neighbours, and a dash says nothing of a bond's order. Symmetric and antisymmetric compare a bridge's bonds to like atoms, and otherwise the like bonds of the atom that is named first. A force constant is the Cartesian one between the bond's two atoms, along the bond, and not a valence one.", "intensities": "An intensity is the usual double-harmonic one, per mole of cells, for only the named directions of the field. The normal one is from the slope of the whole cell's dipole, so it includes the slab's screening, and is that for a field in the vacuum. That slope is found from the forces in fields of ±0.1 V/Å. The in-plane one sums both directions, from PBEsol's Born charges by perturbation theory, with no dipole correction. These are rough on so few k-points, and what their sum misses zero by is taken off the slab's own heavy atoms. ", "anharmonicity": "“With anharmonicity” is an estimate for stretches of H, which takes each bond as a Morse oscillator whose exponent is from DFT's forces at ±0.06 Å, with one exponent for all of a carbon's H. It's rough for hydrogen-bonded groups."}, "known_errors": ["Against 31 measured bands of groups on semiconductors, r²SCAN+rVV10's wavenumbers (with anharmonicity for stretches of H, and otherwise harmonic) are a median 0.6% off, or 12 cm⁻¹, with 12 too high. 30 are within 6%, and the worst is 7% off. Of 23 differences of 20 cm⁻¹ or more between like bands, 23 have the right sign, and their median error is 30%. That passed our marks, which were a median of 2.5%, nine in ten within 6%, four signs in five, and differences to 50%.", "Intensities weren't checked on surfaces. In 21 measured bands of 8 small gases, r²SCAN+rVV10's are a median 18% off, and lie between 0.7 and 1.6 times the measured ones, which are themselves unsure by 10 to 20%.", "The former's intensities of over 10 km/mol changed by a median of under 1% (at most 87%).", "The former's intensities of over 10 km/mol changed by a median 3% (at most 25%).", "Wavenumbers are unscaled, and are for this one structure at rest, with its periodic images moving in phase. Overtones, Fermi resonances, line widths, temperature, other conformers and sites, and coupling to groups that are held are all left out."], "before_the_step": {"moving_atoms": "Si₃H₃", "modes_given": "9 of 18", "bands": [{"assignment": "Si–H stretch of SiH on three Si", "at": "Si4 Si10 Si11", "modes": 3, "harmonic_per_cm": {"r²SCAN+rVV10": 2149, "rev-vdW-DF2": 2074, "PBEsol": 2084}, "range_per_cm": [2134, 2157], "with_anharmonicity_per_cm": 2070, "harmonic_with_D_per_cm": 1546, "bond_Å": {"r²SCAN+rVV10": 1.494, "rev-vdW-DF2": 1.507, "PBEsol": 1.509}, "force_constant_eV_per_Å2": 15.8}, {"assignment": "bend of SiH on three Si", "at": "Si4 Si10 Si11", "modes": 6, "harmonic_per_cm": {"r²SCAN+rVV10": 624, "rev-vdW-DF2": 601, "PBEsol": 585}, "range_per_cm": [612, 641], "harmonic_with_D_per_cm": 465}], "agreement": "rev-vdW-DF2's wavenumbers lie a mean 3.6% below r²SCAN+rVV10's. PBEsol's wavenumbers lie a mean 4.6% below r²SCAN+rVV10's.", "positions_Å": "Si4 1.95 2.67 13.61; Si10 1.92 -2.72 13.64; Si11 5.77 -2.73 13.63; H75 1.90 3.56 14.81; H80 1.91 -1.87 14.87; H81 5.78 -1.86 14.84"}, "after_the_step": {"moving_atoms": "Si₆H₄Cl₃", "modes_given": "15 of 39", "bands": [{"assignment": "Si–H stretch of SiH on two Cl and Si", "at": "Si83", "modes": 1, "harmonic_per_cm": {"r²SCAN+rVV10": 2257, "rev-vdW-DF2": 2180, "PBEsol": 2168}, "with_anharmonicity_per_cm": 2178, "harmonic_with_D_per_cm": 1624, "bond_Å": {"r²SCAN+rVV10": 1.473, "rev-vdW-DF2": 1.486, "PBEsol": 1.491}, "force_constant_eV_per_Å2": 17.7}, {"assignment": "Si–H stretch of SiH on three Si", "at": "Si4 Si10 Si11", "modes": 3, "harmonic_per_cm": {"r²SCAN+rVV10": 2180, "rev-vdW-DF2": 2105, "PBEsol": 2109}, "range_per_cm": [2177, 2181], "with_anharmonicity_per_cm": 2102, "harmonic_with_D_per_cm": 1567, "bond_Å": {"r²SCAN+rVV10": 1.49, "rev-vdW-DF2": 1.502, "PBEsol": 1.504}, "force_constant_eV_per_Å2": 16.3}, {"assignment": "bend of SiH on two Cl and Si", "at": "Si83", "modes": 1, "harmonic_per_cm": {"r²SCAN+rVV10": 804, "rev-vdW-DF2": 766, "PBEsol": 742}, "harmonic_with_D_per_cm": 589, "normal_intensity_km_per_mol": {"r²SCAN+rVV10": 0.9, "rev-vdW-DF2": 2.0, "PBEsol": 1.2}}, {"assignment": "bend of SiH on two Cl and Si", "at": "Si83", "modes": 1, "harmonic_per_cm": {"r²SCAN+rVV10": 755, "rev-vdW-DF2": 722, "PBEsol": 706}, "harmonic_with_D_per_cm": 572}, {"assignment": "bend of SiH on three Si", "at": "Si4 Si10 Si11", "modes": 6, "harmonic_per_cm": {"r²SCAN+rVV10": 629, "rev-vdW-DF2": 607, "PBEsol": 590}, "range_per_cm": [607, 649], "harmonic_with_D_per_cm": 466}, {"assignment": "antisymmetric Si–Cl stretch of Cl on Si", "at": "Cl85 Cl86", "modes": 1, "harmonic_per_cm": {"r²SCAN+rVV10": 561, "rev-vdW-DF2": 537, "PBEsol": 552}, "harmonic_with_D_per_cm": 549, "normal_intensity_km_per_mol": {"r²SCAN+rVV10": 0.9, "rev-vdW-DF2": 1.1, "PBEsol": 0.6}, "bond_Å": {"r²SCAN+rVV10": 2.053, "rev-vdW-DF2": 2.071, "PBEsol": 2.06}, "force_constant_eV_per_Å2": 14.5}, {"assignment": "symmetric Si–Cl stretch of Cl on Si", "at": "Cl85 Cl86", "share_percent": 73, "mixed_with": "Si–Si stretch of SiH on two Cl and Si (17%)", "modes": 1, "harmonic_per_cm": {"r²SCAN+rVV10": 531, "rev-vdW-DF2": 508, "PBEsol": 520}, "harmonic_with_D_per_cm": 515, "bond_Å": {"r²SCAN+rVV10": 2.054, "rev-vdW-DF2": 2.073, "PBEsol": 2.061}, "force_constant_eV_per_Å2": 14.5}, {"assignment": "Si–Cl stretch of Cl on Si", "at": "Cl84", "share_percent": 74, "mixed_with": "motion of the slab's own bonds (20%)", "modes": 1, "harmonic_per_cm": {"r²SCAN+rVV10": 515, "rev-vdW-DF2": 495, "PBEsol": 506}, "harmonic_with_D_per_cm": 526, "normal_intensity_km_per_mol": {"r²SCAN+rVV10": 1.8, "rev-vdW-DF2": 2.0, "PBEsol": 1.9}, "bond_Å": {"r²SCAN+rVV10": 2.085, "rev-vdW-DF2": 2.105, "PBEsol": 2.09}, "force_constant_eV_per_Å2": 12.9}], "strongest_left_out_for_their_coupling": ["Si–Si stretch of SiH on two Cl and Si"], "agreement": "rev-vdW-DF2's wavenumbers lie a mean 4.0% below r²SCAN+rVV10's, and it agrees on the order of 10 of 10 pairs of bands 20 to 200 cm⁻¹ apart. PBEsol's wavenumbers lie a mean 4.1% below r²SCAN+rVV10's, and it agrees on the order of 10 of 10 pairs of bands 20 to 200 cm⁻¹ apart.", "positions_Å": "Si2 3.83 1.41 13.60; Si4 1.89 2.73 13.61; Si5 5.77 2.73 13.67; Si10 1.90 -2.73 13.62; Si11 5.79 -2.77 13.65; H75 1.87 3.61 14.81; H80 1.84 -1.89 14.85; H81 5.84 -1.93 14.88; Si83 5.76 3.84 15.77; Cl84 3.84 0.20 15.30; Cl85 4.05 3.45 16.83; Cl86 7.35 3.14 16.87; H87 5.89 5.30 15.74"}, "difference_spectrum": {"about": "r²SCAN+rVV10's harmonic spectrum of the moving groups alone, after the step less before, for a field along the normal, with Gaussian lines 20 cm⁻¹ wide at half height. These are its largest peaks above 950 cm⁻¹ that come from the bands given, each as the km/mol of one line of the same height. A band that only shifts makes a loss beside a gain, though one of the two can be too low or too weak to be listed. Gases aren't included. Nor are any groups that were held, whose intensities can change by as much or more, as an adsorbate screens or turns them.", "peaks": [{"per_cm": 2181, "mostly": "Si–H stretch of SiH on three Si"}, {"per_cm": 2155, "mostly": "Si–H stretch of SiH on three Si"}, {"per_cm": 2135, "mostly": "Si–H stretch of SiH on three Si"}], "held_groups": "By PBEsol's forces in fields of ±0.1 V/Å, and with each bond as a local mode, the held bonds' stretches' summed normal intensity goes from 53 to 31 km/mol for 7 Si–H."}, "run_times": ["r²SCAN+rVV10 relaxation in VASP, after a rough warm-up in PBEsol, 2 runs (82 to 87 atoms): 321 to 387 s each on 32 vCPUs (AMD EPYC, Intel Xeon).", "r²SCAN+rVV10 force constants and dipole derivatives by finite differences in VASP, after a rough warm-up in PBEsol, 6 runs (82 to 87 atoms): 1,083 to 6,203 s each on 32 vCPUs (AMD EPYC).", "r²SCAN+rVV10 forces in two fields along the normal in VASP, after a rough warm-up in PBEsol, 2 runs (82 to 87 atoms): 356 to 490 s each on 32 vCPUs (AMD EPYC, Intel Xeon).", "rev-vdW-DF2 relaxation in VASP, after a rough warm-up in PBEsol, 2 runs (82 to 87 atoms): 710 to 1,021 s each on 16 vCPUs (AMD EPYC).", "rev-vdW-DF2 force constants and dipole derivatives by finite differences in VASP, after a rough warm-up in PBEsol, 3 runs (82 to 87 atoms): 3,185 to 8,596 s each on 16 vCPUs (AMD EPYC).", "rev-vdW-DF2 forces in two fields along the normal in VASP, after a rough warm-up in PBEsol, 2 runs (82 to 87 atoms): 441 to 670 s each on 16 vCPUs (AMD EPYC).", "PBEsol relaxation in VASP, after a rough warm-up in PBEsol, 2 runs (82 to 87 atoms): 325 to 596 s each on 16 vCPUs (AMD EPYC).", "PBEsol force constants and dipole derivatives by finite differences in VASP, after a rough warm-up in PBEsol, 3 runs (82 to 87 atoms): 1,782 to 3,983 s each on 16 vCPUs (AMD EPYC).", "PBEsol Born charges by perturbation theory in VASP, after a rough warm-up in PBEsol, 2 runs (82 to 87 atoms): 1,225 to 2,263 s each on 16 vCPUs (AMD EPYC).", "PBEsol forces in two fields along the normal in VASP, after a rough warm-up in PBEsol, 2 runs (82 to 87 atoms): 242 to 434 s each on 16 vCPUs (AMD EPYC)."]}